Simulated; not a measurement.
{"formula": "CaRhIrSi2", "space_group": "I-4m2", "property": "band gap", "method": {"name": "HSE06, without phonons or spin–orbit coupling", "program": "dft", "known_error": "In our tests HSE06 closed several narrow gaps, of up to 0.3 eV, and an optical one of 0.75 eV. A zero can also be false where the real crystal has a lower symmetry."}, "values": {"band_gap_eV": 0.0, "band_gap_with_spin_orbit_eV": null}, "structure": {"cell": {"a": 4.078, "c": 10}, "sites": [["Ca", "2a", 0, 0, 0], ["Rh", "2c", 0, 0.5, 0.25], ["Ir", "2d", 0, 0.5, 0.75], ["Si", "4e", 0, 0, 0.3732]], "relaxed_in": "r²SCAN", "starting_structure": "a calculated one from the Open Quantum Materials Database"}, "ground_state": {"method": "r²SCAN", "program": "dft", "energy_above_hull_meV_per_atom": 0, "band_gap_eV": 0.0, "band_gap_with_spin_orbit_eV": 0.0, "magnetic_order": "none"}, "notes_on_the_results": {"notes": ["HSE06 with spin–orbit coupling wasn't run, since so plain a metal would have no gap with it either."]}, "run_times": {"this_property": ["HSE06 single point with band energies (5 atoms, 243 k-points, bands at 5 k-points): 74 s on 16 vCPUs (AMD EPYC)."]}}